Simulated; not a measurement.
{"formula": "MgInF3", "space_group": "C2/m", "property": "Seebeck coefficient against doping and temperature", "of": {"carriers": "electrons"}, "method": {"name": "Boltzmann equation at a constant relaxation time, on r²SCAN's bands with spin–orbit coupling and without rVV10", "program": "The DFT code and BoltzTraP2 26.3.1", "known_error": "In our only tests with gaps over 1 eV in r²SCAN, on three oxides and TiCoSb, whose gaps reach 2.2 eV, it fell short of all 14 measured coefficients, typically by a third. Our checks add no k-points between the lines that a note describes, so a value can occasionally be off by several times what they show, above all where many bands cross near an edge, as in a supercell."}, "notes": ["Each mass is that of one parabolic band with as many electrons and the same conductivity or Seebeck coefficient.", "While one sign of carrier conducts, the coefficient depends on how the relaxation time changes with energy, and not on its length. The second set of values has scattering in proportion to the density of states, which in doped crystals missed measurements by more, nearly always falling short, and sometimes had the wrong sign.", "The highest power factor is sought among the dopings of 10¹⁷ to 10²¹ per cm³ that give the coefficient the carriers' own sign, and leave the Fermi level within 0.5 eV of the gap.", "Doping only moves the Fermi level in the static crystal's bands, which is crude at 10²¹ per cm³. Phonon drag and polarons are left out, and whether the crystal can be so doped or so heated isn't calculated.", "The remaining notes are on the crystal's structure and ground state.", "The gap of a halide in r²SCAN+rVV10 is typically 25 to 35% too narrow, by our tests."], "caution": "Some of these results are doubtful; see the notes after them.", "values": {"net_doping_per_cm3": [1e+18, 1e+19, 1e+20, 1e+21], "seebeck_coefficient_microvolt_per_K": {"300 K": [-583, -386, -201, null], "600 K": [-682, -484, -289, -112], "900 K": [-730, -532, -335, -148]}, "seebeck_coefficient_with_scattering_by_density_of_states_microvolt_per_K": {"300 K": [-520, -324, -142, null], "600 K": [-621, -423, -232, null], "900 K": [-684, -486, -291, -126]}, "seebeck_coefficient_by_axis_microvolt_per_K": {"best conducting": {"300 K": [-588, -392, -207, -73], "600 K": [-688, -490, -296, -118], "900 K": [-737, -538, -341, -153]}, "second": {"300 K": [-566, -368, null, null], "600 K": [null, null, null, null], "900 K": [null, null, null, null]}, "third": {"300 K": [-555, -357, null, null], "600 K": [null, null, null, null], "900 K": [null, null, null, null]}}, "conductivity_over_relaxation_time_1e18_per_ohm_m_s": {"300 K": [0.038, 0.38, 3.7, null], "600 K": [0.034, 0.34, 3.4, null], "900 K": [null, null, null, null]}, "conductivity_over_relaxation_time_by_axis_1e18_per_ohm_m_s": {"best conducting": {"300 K": [0.092, 0.91, 9.1, 88], "600 K": [0.087, 0.87, 8.7, 81], "900 K": [0.082, 0.82, 8.1, 76]}, "second": {"300 K": [0.015, 0.15, 1.4, null], "600 K": [null, null, null, null], "900 K": [null, null, null, null]}, "third": {"300 K": [0.0074, 0.073, 0.67, null], "600 K": [null, null, null, null], "900 K": [null, null, null, null]}}, "fermi_level_above_the_conduction_band_bottom_eV": {"300 K": [-0.11, -0.05, 0.02, 0.16], "600 K": [-0.28, -0.16, -0.03, 0.14], "900 K": [-0.47, -0.29, -0.11, 0.12]}, "conductivity_mass_in_electron_masses": {"300 K": [0.74, 0.75, 0.76, null], "600 K": [0.82, 0.82, 0.83, null], "900 K": [null, null, null, null]}, "seebeck_mass_in_electron_masses": {"300 K": [2.0, 2.0, 2.1, null], "600 K": [2.1, 2.2, 2.2, 2.1], "900 K": [2.1, 2.1, 2.1, 2.0]}, "highest_power_factor_over_relaxation_time_1e10_W_per_m_K2_s": {"300 K": null, "600 K": null, "900 K": null}, "doping_at_that_power_factor_per_cm3": {"300 K": null, "600 K": null, "900 K": null}, "seebeck_coefficient_at_that_power_factor_microvolt_per_K": {"300 K": null, "600 K": null, "900 K": null}, "gap_of_these_bands_eV": 2.48}, "structure": {"cell": {"a": 9.688, "b": 3.886, "c": 8.736, "beta": 105.75}, "sites": [["Mg", "4i", 0.1296, 0, 0.4344], ["In", "4i", 0.3538, 0, 0.15], ["F", "4i", 0.0815, 0, 0.6466], ["F", "4i", 0.1574, 0, 0.2267], ["F", "4i", 0.3429, 0, 0.5394]], "relaxed_in": "r²SCAN+rVV10", "starting_structure": "a calculated one from the Alexandria database"}, "ground_state": {"method": "r²SCAN+rVV10", "program": "dft", "energy_above_hull_meV_per_atom": 94, "magnetic_order": "none"}, "notes_on_the_results": {"notes": ["The bands have a gap of 2.48 eV, against a gap of 2.50 eV without spin–orbit coupling.", "Within 0.3 eV of their bottom, the conduction bands have minima at a point near k = (0, 0.57, 0) (2 valleys). Here k is in the reciprocal axes of the conventional cell. Valleys with a barrier of under 15 meV between them count as one. Where two bands cross, the interpolation can make the crossing look like a valley.", "The sums count the calculated bands' states within 1.2 eV of the band edges, with BoltzTraP2's limit on the Fermi function's argument (fd._FD_XMAX) set to 60. For the second set, our script finds the mean squared velocity at each energy in bins of 0.005 meV, on up to eight randomly shifted k-meshes.", "BoltzTraP2 interpolated the bands from 4,702 k-points that symmetry leaves distinct, and misses further points near the edges by about 1 meV. The crystal's lattice planes lie up to 8.4 Å apart, so each k-point near a band edge was put on a line of 16 across the zone, at right angles to those planes. As a check, the sums were repeated with lines of half as many, and with a Fourier series that is smoother from one line to the next, each time with other random shifts. That changes the given tables of Seebeck coefficients and conductivities by 5% or less, with a coefficient's size taken as at least 86 μV/K and at most 500. Any that it changes by over 5%, or doesn't give, is null, as is an axis's coefficient wherever its conductivity is. So is any mass or power factor that rests on one, or itself changes by over 10%, or whose best doping isn't settled.", "The values without an axis are for grains of all orientations side by side. In so low a symmetry the axes are the conductivity's principal ones, which are found anew at each doping and temperature. It can conduct under 5% as well along the third as it does at best, so the coefficient there is of little use."]}, "run_times": {"this_property": ["r²SCAN single point, 2 runs (10 atoms): 9 s (60 k-points) and 18 s (240 k-points) on 4 vCPUs (AMD EPYC).", "r²SCAN single point with band energies, 3 runs (10 atoms, 60 k-points): from 7 s (bands at 30 k-points) to 18 s (bands at 114 k-points) on 4 vCPUs (AMD EPYC), summing to 36 s.", "r²SCAN+SOC single point with band energies, 3 runs (10 atoms, 60 k-points): from 8 s (bands at 69 k-points) to 43 s (bands at 292 k-points) on 16 vCPUs, summing to 86 s.", "r²SCAN+SOC single point with band energies, 17 runs (10 atoms, 60 k-points): from 28 s to 2.0 min (both of those: bands at 243 k-points) on 16 vCPUs (Intel Xeon), summing to 16 min.", "BoltzTraP2, band interpolation and Boltzmann transport (10 atoms, 4 bands, 4,702 irreducible k-points): 2.3 min on 16 vCPUs (AMD EPYC).", "BoltzTraP2, band interpolation and Boltzmann transport, 2 runs (10 atoms, 4 bands): 53 s (2,358 irreducible k-points) and 2.1 min (4,702 irreducible k-points) on 4 vCPUs.", "BoltzTraP2, band interpolation and search for valleys (10 atoms, 4 bands, 583 irreducible k-points): 4 s on 4 vCPUs (AMD EPYC).", "Together these used 5.5 vCPU-hours."]}}